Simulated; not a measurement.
{"formula": "Ba7H12Br2", "space_group": "P-6", "property": "electric field gradients and quadrupole couplings", "method": {"name": "r²SCAN", "program": "dft", "known_error": "In our tests on 74 crystals, 83 quadrupole couplings of various elements lay typically 10% from the measured ones, and within 25% four times in five, though small ones can be far off."}, "notes": ["The gradients are for atoms at rest. Vzz is the tensor's principal value of largest size. A coupling is the size of eQVzz/h, for the isotope's tabulated quadrupole moment Q (Stone, IAEA, INDC(NDS)-0833, 2021). A site's number counts its element's sites in the structure's order.", "Our tests had no ²H.", "The remaining notes are on the crystal's structure and ground state.", "The gap in r²SCAN is typically 20 to 30% too narrow, by our tests."], "caution": "Some of these results are doubtful; see the notes after them.", "values": {"sites": {"Ba1": {"Vzz_1e21_V_per_m2": 3.39, "asymmetry": 0.0, "isotope": "137Ba", "quadrupole_coupling_size_MHz": 19.3, "highest_NQR_line_MHz": 9.66}, "Ba2": {"Vzz_1e21_V_per_m2": -3.46, "asymmetry": 0.21, "isotope": "137Ba", "quadrupole_coupling_size_MHz": 19.7, "highest_NQR_line_MHz": 9.94}, "Ba3": {"Vzz_1e21_V_per_m2": 5.84, "asymmetry": 0.01, "isotope": "137Ba", "quadrupole_coupling_size_MHz": 33.3, "highest_NQR_line_MHz": 16.7}, "H1": {"Vzz_1e21_V_per_m2": 0.051, "asymmetry": 0.3, "isotope": "2H", "quadrupole_coupling_size_MHz": 0.0035, "highest_NQR_line_MHz": 0.0029}, "H2": {"Vzz_1e21_V_per_m2": 0.032, "asymmetry": 0.66, "isotope": "2H", "quadrupole_coupling_size_MHz": 0.0022, "highest_NQR_line_MHz": 0.002}, "H3": {"Vzz_1e21_V_per_m2": -0.026, "asymmetry": 0.46, "isotope": "2H", "quadrupole_coupling_size_MHz": 0.0018, "highest_NQR_line_MHz": 0.0016}, "H4": {"Vzz_1e21_V_per_m2": -0.028, "asymmetry": 0.93, "isotope": "2H", "quadrupole_coupling_size_MHz": 0.002, "highest_NQR_line_MHz": 0.0019}, "Br1": {"Vzz_1e21_V_per_m2": 1.29, "asymmetry": 0.0, "Vzz_axis": "along c", "isotope": "79Br", "quadrupole_coupling_size_MHz": 9.62, "highest_NQR_line_MHz": 4.81}, "Br2": {"Vzz_1e21_V_per_m2": 1.32, "asymmetry": 0.0, "Vzz_axis": "along c", "isotope": "79Br", "quadrupole_coupling_size_MHz": 9.82, "highest_NQR_line_MHz": 4.91}}}, "structure": {"cell": {"a": 10.719, "c": 4.301}, "sites": [["Ba", "1a", 0, 0, 0], ["Ba", "3j", 0.4082, 0.1022, 0], ["Ba", "3k", 0.1117, 0.7161, 0.5], ["H", "3j", 0.1234, 0.2756, 0], ["H", "3j", 0.425, 0.363, 0], ["H", "3k", 0.0514, 0.4399, 0.5], ["H", "3k", 0.2138, 0.1047, 0.5], ["Br", "1c", "1/3", "2/3", 0], ["Br", "1f", "2/3", "1/3", 0.5]], "relaxed_in": "r²SCAN", "starting_structure": "a calculated one from the Alexandria database"}, "ground_state": {"method": "r²SCAN", "program": "dft", "energy_above_hull_meV_per_atom": 0, "magnetic_order": "none"}, "notes_on_the_results": {"notes": ["By Löwdin's projections, Br1's p orbital along the axis of Vzz holds 1.78 electrons, and the two across it 1.79 each on average; Br2's p orbital along the axis of Vzz holds 1.78 electrons, and the two across it 1.79 each on average. These counts move charge from anions to cations, so they compare only between sites with like neighbours, and to about 0.03 electron. In our tests an imbalance of under 0.2 electron followed the gradient poorly.", "Where the asymmetry is near 1, Vzz's sign and axis say little."]}, "run_times": {"this_property": ["r²SCAN single point with electric field gradients (21 atoms, 144 k-points): 5 s on 16 vCPUs (AMD EPYC).", "r²SCAN single point (21 atoms, 144 k-points): 9 s on 16 vCPUs (AMD EPYC).", "Together these used 3.7 vCPU-minutes."]}}